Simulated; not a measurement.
{"fragment": "SiBr", "formula": "SiBr", "face": "TaSi₂(10-12)", "about": "Part of a network of reactions for the thermal atomic layer deposition of TaSi2 on itself. The slab was cut from the crystal at rev-vdW-DF2's lattice (a = 4.800, c = 6.586 Å), and is 7.6 Å thick, with its lowest 52% of atoms held and Si outermost. In rev-vdW-DF2 it had the lowest surface energy of 24 endings of 6 low-index faces that aren't polar, each in its smallest cell, at chemical potentials midway between those of the film's equilibria with its two neighbouring solids. In rev-vdW-DF2's tests of this slab with Cl, CO and an adatom, a finer k-mesh than the energies' moved an energy of adsorption by up to 0.009 eV (0.6%), a wider cell (where the site was the same) by 0.01 eV (0.7%), and more held layers by 0.06 eV (3.8%), where the percentages are of those energies' mean size.", "method": "Plane-wave PAW DFT. rev-vdW-DF2 made the structures and vibrations, from starts that learned potentials proposed, and r²SCAN+rVV10, optB88-vdW and RPBE are single points on those structures. optB88-vdW is close kin to rev-vdW-DF2, so their agreement shows little, and RPBE has no dispersion, so it binds large fragments too weakly. A star marks what is adsorbed. Each fragment is alone in its cell on a clean face, where a film that grows is crowded and rough. Energies are electronic, with no zero-point energy unless they say so. The slab is Ta27Si60, with its lowest 45 atoms held, in a cell of 1.53 nm² by 25 Å, with a dipole correction. Its k-mesh is 2×2 shifted for structures and 3×3 shifted for energies, which are extrapolated from a Gaussian smearing of 0.2 eV. Each energy had a search for lower electronic states. rev-vdW-DF2's also tested for a magnet, and the other methods have spin only where it found one. Free molecules and solids were relaxed in rev-vdW-DF2 too, in cells and meshes of their own, and each method has one cutoff for them and the slab. Atoms count as bonded within 1.22 times the sum of their covalent radii plus 0.1 Å, and hollows of different stacking aren't told apart. Wavenumbers are with the slab held still, so by the reduced mass the stretch of a bond to one of its atoms is too low, by up to about half where that atom is much the lighter.", "search": "The learned potential PET-MAD relaxed 40 starts, which were made by docking it at random sites. It then tried 16 changes to the lowest. Another learned potential relaxed 48 more starts. DFT relaxed 3 of the proposed structures.", "known_errors": ["Against 9 binding energies of H, O and small molecules on Ru, Rh and Ir, derived from measurements, the mean absolute error was 0.33 eV (29% of the mean size) in rev-vdW-DF2, 0.49 (43%) in r²SCAN+rVV10, 0.33 (29%) in optB88-vdW and 0.29 (25%) in RPBE. In rev-vdW-DF2, all of them were too strong. RPBE's error is mostly that of NH₃ and two alkanes, which it binds too weakly or not at all. In rev-vdW-DF2, 7 differences between them of over 0.2 eV (0.61 on average) were 25% off, and 100% had the right sign. So rev-vdW-DF2 missed our pass mark (0.2 eV and 25%, with differences under 50% off and 85% right in sign). Trends between faces are barely tested. No measured case had a halogen, a precursor or a large ligand, or was on Mo or a compound.", "A random 75 early fragments were searched again, about three times as hard and from another seed. In rev-vdW-DF2 that found a state over 0.1 eV lower (3% of a mean formation energy) in 6 of them, by at most 0.8 eV. The larger ones among them had had about 50 to 65 starts on PET-MAD, where later ones have 112."], "first_starts_that_became_something_else_on_PET-MAD": {"Br* + Si*": 8}, "formation_energy_eV": {"reaction": "SiH4(g) + HBr(g) → SiBr* + 2.5 H2(g)", "rev-vdW-DF2": -1.65, "r²SCAN+rVV10": -1.67, "optB88-vdW": -1.53, "RPBE": -1.11, "range": "0.56 eV, 38% of their mean size (0.14 eV without RPBE)", "signs": "agree"}, "in_rev-vdW-DF2": {"bonded": "Si to 2 Si and 2 Ta", "bonds_to_the_slab_Å": {"Si1–Si(s)": [2.4, 2.42], "Si1–Ta(s)": [2.66, 2.71]}, "own_bonds_Å": {"Si1–Br2": 2.25}, "bader_charge_e": -0.34, "bader_charges_e": {"Si1": 0.3, "Br2": -0.64}, "work_function_eV": {"clean": 4.94, "with_it": 5.03}, "d_band_centre_of_the_bonded_atoms_when_clean_eV": 0.59, "largest_move_of_a_slab_atom_Å": 0.13, "wavenumbers_cm-1": "39 41 125 202 254 437", "poses_and_their_eV_above_it_on_the_structures_mesh": [["Si to 2 Si and 2 Ta", 0.0], ["Si to 2 Si and 2 Ta", 0.09], ["Si to 3 Si and 2 Ta", 0.1]], "structure_Å": "Si1 0.00 0.00 0.40; Br2 -0.52 -0.16 2.58; Ta(s) -1.78 -0.55 -1.57; Ta(s) 1.21 -1.72 -1.23; Si(s) -0.95 1.98 -0.63; Si(s) 2.12 0.79 -0.40"}, "run_times": ["a search for a fragment's poses with the learned potential PET-MAD (89 atoms): 201 s on 16 vCPUs (AMD EPYC).", "relaxations with a learned potential, and not DFT (89 atoms): 6 s on one shared H100.", "rev-vdW-DF2 relaxation of a slab, 4 runs (87 to 89 atoms): 36 to 182 s each on 16 vCPUs (AMD EPYC).", "rev-vdW-DF2 single point on a slab, with a search for lower electronic states, 3 runs (87 to 89 atoms): 24 to 393 s each on 16 vCPUs (AMD EPYC).", "r²SCAN+rVV10 single point on a slab, with a search for lower electronic states, 2 runs (87 to 89 atoms): 135 to 265 s each on 16 vCPUs (AMD EPYC).", "optB88-vdW single point on a slab, with a search for lower electronic states, 2 runs (87 to 89 atoms): 43 to 79 s each on 16 vCPUs (AMD EPYC).", "RPBE single point on a slab, with a search for lower electronic states, 2 runs (87 to 89 atoms): 48 to 72 s each on 16 vCPUs (AMD EPYC).", "rev-vdW-DF2 force constants of an adsorbate by finite differences in the DFT code (89 atoms): 346 s on 16 vCPUs (AMD EPYC)."]}